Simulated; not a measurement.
{"formula": "Mg3CdTe4", "space_group": "P-43m", "property": "a dopant's or impurity's charge states, levels and formation energy", "of": {"defect": "Au on Cd's site"}, "series": ["Guests on Cd's site in Mg3CdTe4 (P-43m)", "Au on Cd's site in different crystals"], "results": {"r²SCAN+rVV10": {"method": {"name": "r²SCAN+rVV10 supercell at one k-point, searched from several starting structures in PBEsol, corrected for its size, and set against HSE06's band edges, with the energies of the states that are stable or nearly so from a larger supercell of 96 atoms", "program": "VASP 6.6.1 for the supercells and the alignment of the band edges, and our DFT code for the host's permittivities, gap in HSE06 and competing phases, with our own scripts for the search, the relaxations and the size correction", "known_error": "As it's run here, against 33 measured levels of 4d and 5d metals on a site (21 in Si or Ge), this method was 0.18 eV off on average, or 14% of the gap (35% at worst), and mostly too high, where guessing mid-gap is 26% off. Any that it didn't find in the gap (5) count as at its edge. That passed our mark. As it's run here, 23 levels of single acceptors were 0.20 eV from measured ones on average, or 48% of their mean depth, and mostly too deep. It gave no value for 1 more, which may be the harder ones. The tests of the method as it's run here weren't blind: the calculation, and our rules for which values count, were refined after results on those cases had been seen, though nothing was fitted to them. With earlier builds and no larger supercell, a blind test missed our pass mark on 15 acceptors, whose depths were 0.20 eV from measured ones on average (75% of the mean depth), and mostly too large. Localised holes have come out as much as 0.8 eV too deep, which for Zn in Ga₂O₃ was 108% of the measured depth. Formation energies were checked only for 8 interstitial 3d metals in Si, and were 0.43 eV (16%) from measured ones on average, and mostly too low.", "formation_energies": "They are VASP's, all raised by 0.07 eV, which is our DFT code's difference from it on single points at a charge of −1, each with its own elements. That is because VASP's PAW files here are lighter."}, "values": {"host_band_gap_in_HSE06_eV": 2.75, "stable_charges": [0, -1], "further_charges_may_be_stable": true, "transition_levels": [{"charges": "0/-1", "rests_on": "the carrier's orbital in the distorted cell without it, which avoids self-interaction", "above_valence_band_eV": 1.12, "below_conduction_band_eV": 1.64, "kind": "hole localised at the defect"}], "formation_energy_with_fermi_level_at_valence_band_top_eV": {"+3": 2.62, "0": 2.01, "-1": 3.13}, "formation_energy_with_fermi_level_in_mid_gap_eV": 1.75, "growth_for_these_energies": {"chemical_potentials_from_elements_at_0_K_eV": {"Au": 0.0, "Cd": 0.0}}, "unpaired_electrons": {"0": 1, "-1": 0}}, "bader_charges": {"method": "Bader's partition of r²SCAN+rVV10's density in our DFT code, on VASP's structures and spins, in units of e. They are usually much smaller than formal charges.", "by_the_cell's_charge": {"−1": {"guest": -0.22, "atom_that_it_replaces": 0.62, "nearest_neighbours": [{"element": "Te", "count": 4, "mean_charge": -1.32, "in_the_perfect_crystal": -1.36}]}}}, "second_code": {"method": "Our DFT code repeated the stable states in r²SCAN+rVV10 as single points on VASP's structures and spins, with its own PAW files and its own energies of the elements. It then searched each for a lower electronic state, with the spin free and the atoms held. The structures, the band edges, any change in a larger supercell and any hydrogen-like estimate are taken from the first calculation, so those aren't checked. For a localised carrier only the closed shell at its structure was repeated, since its energy is taken from that.", "levels_above_valence_band": {"(0/−1)": {"VASP_eV": 1.12, "dft_eV": 1.12, "difference_as_percent_of_the_gap": 0.0}}, "formation_energy_from_the_elements_in_mid_gap": {"VASP_eV": 1.69, "dft_eV": 1.75, "difference_as_percent": 3.9}, "search_by_charge": {"−1": "It found no state more than 0.05 eV lower."}}}, "HSE06": {"method": {"name": "HSE06 supercell at one k-point, with the atoms relaxed from where r²SCAN+rVV10 left them after a search in PBEsol, and corrected for its size, with r²SCAN+rVV10's changes of energy in a larger supercell of 96 atoms", "program": "Our DFT code, after the semilocal runs in VASP 6.6.1, with our own scripts for the search, the relaxations and the size correction", "known_error": "As it's run here, against 33 measured levels of 4d and 5d metals on a site (21 in Si or Ge), this method was 0.12 eV off on average, or 10% of the gap (32% at worst), and mostly too high, where guessing mid-gap is 26% off. Any that it didn't find in the gap (6) count as at its edge. That passed our mark. As it's run here, 22 levels of single acceptors were 0.12 eV from measured ones on average, or 29% of their mean depth. It gave no value for 2 more, which may be the harder ones. The tests of the method as it's run here weren't blind: the calculation, and our rules for which values count, were refined after results on those cases had been seen, though nothing was fitted to them. It usually binds a localised hole less deeply than the study in r²SCAN does."}, "values": {"host_band_gap_eV": 2.75, "stable_charges": [0, -1], "further_charges_may_be_stable": true, "transition_levels": [{"charges": "0/-1", "above_valence_band_eV": 0.78, "below_conduction_band_eV": 1.97}], "capture_of_a_carrier": {"charge_before": 0, "captures": "electron", "zero_phonon_line_eV": 1.97, "relaxation_energy_eV": 0.26, "mean_phonon_energy_meV": 23, "huang_rhys_factor": 11.5, "classical_barrier_to_nonradiative_capture_eV": 2.76, "emission_peak_if_radiative_eV": 1.71, "emission_width_at_300_K_eV": 0.28}}}, "DD-RSH-CAM": {"method": {"name": "DD-RSH-CAM supercell at one k-point, with the atoms relaxed from where r²SCAN+rVV10 left them after a search in PBEsol, and corrected for its size, with r²SCAN+rVV10's changes of energy in a larger supercell of 96 atoms", "program": "Our DFT code, after the semilocal runs in VASP 6.6.1, with our own scripts for the search, the relaxations and the size correction", "known_error": "As it's run here, against 31 measured levels of 4d and 5d metals on a site (21 in Si or Ge), this method was 0.17 eV off on average, or 13% of the gap (32% at worst), and mostly too high, where guessing mid-gap is 25% off. Any that it didn't find in the gap (6) count as at its edge. That passed our mark. It gave no value for 2 more. As it's run here, 20 levels of single acceptors were 0.53 eV from measured ones on average, or 122% of their mean depth, and mostly too deep. We count that as a miss. It gave no value for 4 more, which may be the harder ones. The tests of the method as it's run here weren't blind: the calculation, and our rules for which values count, were refined after results on those cases had been seen, though nothing was fitted to them. Localised holes have come out over 1 eV too deep, which for Li in MgO is over 150% of the measured depth."}, "values": {"host_band_gap_eV": 3.35, "stable_charges": null, "transition_levels": [{"charges": "+3/0", "above_valence_band_eV": null, "below_conduction_band_eV": null}, {"charges": "0/-1", "above_valence_band_eV": null, "below_conduction_band_eV": null}]}}}, "agreement": "The functionals r²SCAN+rVV10 and HSE06 agree that this defect can turn negative (an acceptor level), and that it is stable at a charge of 0 and −1. A level counts here however deep it is, and needn't dope the crystal. Further charges may be stable in each. The defect has no settled list of charges in DD-RSH-CAM. The one level that can be compared is (0/−1): r²SCAN+rVV10 and HSE06 put it 41% and 28% of the way up their gaps, and differ by 13% of the gap. Levels that aren't settled in DD-RSH-CAM are left out of this comparison, and may differ more. These results aren't independent: the hybrids start from r²SCAN+rVV10's structures and spins, or from each other's, and try no other charge, and r²SCAN+rVV10 takes HSE06's band edges.", "formation_energy_from_the_elements_in_mid_gap": {"about": "The guest comes from its element at 0 K, and any atom that it replaces returns to its own, so no compound limits their chemical potentials. The Fermi level is in the middle of HSE06's gap, and each method has its own lowest charge there. The elements have r²SCAN's structures and magnetic orders in each method, but for weak moments and moves worth under 0.05 eV, and any change that r²SCAN found in a larger supercell is added in each. Unless it's noted otherwise, the r²SCAN and rev-vdW-DF2 values are VASP's, shifted by our DFT code's difference from it on single points in r²SCAN. The HSE06 value comes from the same code and supercells as its levels, with no dispersion forces. The rev-vdW-DF2 value comes from single points in VASP on r²SCAN's structures and spins, at each charge within 0.5 eV of the lowest in r²SCAN. HSE06's and rev-vdW-DF2's formation energies haven't been checked against measurements.", "r²SCAN+rVV10": {"program": "VASP, shifted towards our DFT code", "charge": -1, "energy_eV": 1.75}, "HSE06": {"program": "our DFT code", "charge": -1, "energy_eV": 1.49, "by_charge_with_fermi_level_at_valence_band_top_eV": {"0": 2.08, "−1": 2.87}}, "rev-vdW-DF2": {"program": "VASP, shifted towards our DFT code", "charge": -1, "energy_eV": 1.5}, "agreement": {"on_the_sign": "they agree", "spread_eV": 0.26, "spread_as_percent_of_the_mean_size": 16}}, "explaining_quantities": {"about": "These are for the first supercell, and the charges that came out stable, except those whose energy is only an estimate. Each functional relaxes from the last one's structure, and stops once it's predicted to gain under 8 meV more (16 in r²SCAN, after its first step), so distances may be a few hundredths of an Å off its own minimum, or still the last one's. One k-point can split bonds that should be equal, by as much as 6% for a soft centre in a narrow gap, and so a splitting of that size doesn't show a real distortion. A guest's move off its site may be false too. Orbitals are Kohn–Sham ones at the supercell's one k-point, which misses the band edges, and count from that functional's own valence-band top with no correction for the cell's charge, so they aren't transition levels. The nearest atoms needn't all be bonded.", "host_band_edges_on_r²SCAN+rVV10's_structure_with_the_mean_potentials_aligned": {"r²SCAN+rVV10": {"valence_band_top_eV": 0.0, "conduction_band_bottom_eV": 2.4}, "HSE06": {"valence_band_top_eV": -0.29, "conduction_band_bottom_eV": 2.46}}, "host_static_permittivity_in_r²SCAN_principal_values": [7.9, 7.9, 7.9], "r²SCAN+rVV10": {"moments_and_shares": "within VASP's atomic spheres", "nearest_atoms_of_the_replaced_atom_Å": {"Te": [2.83, 2.83, 2.83, 2.83]}, "by_charge": {"0": {"nearest_atoms_Å": {"Te": [2.74, 2.74, 2.75, 2.75]}, "guest_off_its_site_Å": 0.07, "largest_move_of_a_host_atom_Å": 0.2, "percent_of_the_trapped_carrier_on_the_guest": 41}, "-1": {"no_atom_moved_in_this_functional": true, "nearest_atoms_Å": {"Te": [2.74, 2.75, 2.76, 2.78]}, "guest_off_its_site_Å": 0.03, "largest_move_of_a_host_atom_Å": 0.08, "the_cell's_moment_μB": 0, "highest_filled_orbital": {"eV": 0.53, "percent_on_the_guest": 41}, "lowest_empty_orbital": {"eV": 3.23, "percent_on_the_guest": 3}}}}, "HSE06": {"moments_and_shares": "Hirshfeld's and Voronoi's, in our DFT code", "nearest_atoms_of_the_replaced_atom_Å": {"Te": [2.83, 2.83, 2.83, 2.83]}, "by_charge": {"0": {"no_atom_moved_in_this_functional": true, "nearest_atoms_Å": {"Te": [2.74, 2.74, 2.75, 2.75]}, "guest_off_its_site_Å": 0.02, "largest_move_of_a_host_atom_Å": 0.17, "the_cell's_moment_μB": 1, "moment_on_the_guest_μB": 0.24, "highest_filled_orbital": {"eV": 0.08, "percent_on_the_guest": 18}, "lowest_empty_orbital": {"eV": 0.8, "percent_on_the_guest": 24}}, "-1": {"nearest_atoms_Å": {"Te": [2.76, 2.77, 2.78, 2.79]}, "guest_off_its_site_Å": 0.02, "largest_move_of_a_host_atom_Å": 0.06, "the_cell's_moment_μB": 0, "highest_filled_orbital": {"eV": 0.44, "percent_on_the_guest": 24}, "lowest_empty_orbital": {"eV": 3.69, "percent_on_the_guest": 2}}}}, "DD-RSH-CAM": {"moments_and_shares": "Hirshfeld's and Voronoi's, in our DFT code", "nearest_atoms_of_the_replaced_atom_Å": {"Te": [2.84, 2.84, 2.84, 2.84]}, "by_charge": {"+3": {"is_settled": false, "nearest_atoms_Å": {"Te": [2.59, 2.64, 2.66, 3.79]}, "guest_off_its_site_Å": 0.95, "largest_move_of_a_host_atom_Å": 2.73, "the_cell's_moment_μB": 0, "highest_filled_orbital": {"eV": -0.32, "percent_on_the_guest": 5}, "lowest_empty_orbital": {"eV": 1.87, "percent_on_the_guest": 12}}, "0": {"is_settled": false, "no_atom_moved_in_this_functional": true, "nearest_atoms_Å": {"Te": [2.74, 2.74, 2.75, 2.75]}, "guest_off_its_site_Å": 0.02, "largest_move_of_a_host_atom_Å": 0.17, "the_cell's_moment_μB": 1, "moment_on_the_guest_μB": 0.22, "highest_filled_orbital": {"eV": 0.07, "percent_on_the_guest": 15}, "lowest_empty_orbital": {"eV": 1.25, "percent_on_the_guest": 22}}, "-1": {"is_settled": false, "nearest_atoms_Å": {"Te": [2.78, 2.79, 2.79, 2.8]}, "guest_off_its_site_Å": 0.02, "largest_move_of_a_host_atom_Å": 0.06, "the_cell's_moment_μB": 0, "highest_filled_orbital": {"eV": 0.37, "percent_on_the_guest": 19}, "lowest_empty_orbital": {"eV": 4.33, "percent_on_the_guest": 2}}}}}, "structure": {"host": {"relaxed_in": "r²SCAN+rVV10", "relaxed_by": "our DFT code", "cell": {"a": 6.458}, "sites": [["Mg", "3c", 0, 0.5, 0.5], ["Cd", "1a", 0, 0, 0], ["Te", "4e", 0.2529, 0.2529, 0.2529]], "starting_structure": "an ordered model of a disordered alloy, made by putting other elements into a structure from the Materials Project or the Crystallography Open Database and relaxing it with the learned potential PET-OMat"}, "defect_in_r²SCAN+rVV10": {"supercell_vectors_Å": [[6.458, -6.458, 6.458], [6.458, -6.458, -6.458], [6.458, 12.917, 0.0]], "the_16_nearest_atoms_from_the_guest_by_charge_Å": {"0": [["Te", 1.56, -1.69, -1.49], ["Te", -1.73, 1.57, -1.44], ["Te", 1.56, 1.64, 1.56], ["Te", -1.7, -1.59, 1.47], ["Mg", 3.12, -0.03, -3.11], ["Mg", -0.08, 3.15, -3.09], ["Mg", -0.06, -3.17, 3.13], ["Mg", 3.14, 0.01, 3.18], ["Mg", -0.09, -3.21, -3.14], ["Mg", -0.04, 3.21, 3.19], ["Mg", -3.28, -0.03, -3.14], ["Mg", -3.27, 0.03, 3.16], ["Mg", 3.2, 3.25, 0.02], ["Mg", 3.23, -3.29, 0.04], ["Mg", -3.34, -3.27, -0.03], ["Mg", -3.35, 3.27, 0.05]], "-1": [["Te", 1.57, -1.6, -1.58], ["Te", -1.6, 1.59, -1.57], ["Te", 1.56, 1.59, 1.62], ["Te", -1.6, -1.59, 1.62], ["Mg", 3.18, -0.04, -3.18], ["Mg", 3.17, 3.19, 0.07], ["Mg", 3.17, -3.2, 0.0], ["Mg", -0.06, 3.2, -3.18], ["Mg", 0.02, -3.2, -3.18], ["Mg", -3.21, 0.04, -3.17], ["Mg", 3.16, 0.03, 3.23], ["Mg", -3.2, -3.2, 0.06], ["Mg", -3.21, 3.19, 0.0], ["Mg", -0.04, -3.19, 3.22], ["Mg", 0.0, 3.19, 3.22], ["Mg", -3.21, -0.02, 3.22]]}}}, "notes": {"on all the methods": ["Charges from +3 to −1 were calculated, in a supercell of 48 atoms whose images lie 11.2 Å apart. There, at one mean-value k-point, away from Γ, VASP relaxed 57 defect structures with PBEsol, and then, with r²SCAN+rVV10, the best at each charge that the defect held. A relaxation stops, often at its first step in the second functional, once it is predicted to gain under 4 meV more in the first or 8 meV in the second (16 after its first step), and that gain is counted. One that runs out of steps may have up to 50 meV left. The size correction (after Kumagai and Oba) uses a static permittivity of 7.9. Of the structures in PBEsol, 32 began from random distortions, at charges of +2, +1, 0 and −1. Where PBEsol left other forms near the best there, the lowest few were relaxed in r²SCAN+rVV10 too. Last, two in PBEsol began from the best structure of a nearby charge. That stage, with its finds carried to nearby charges, lowered the first supercell's own state by 0.25 eV at +2.", "Only the nearest neighbours are listed, so longer bonds may be left out.", "Every value leaves out spin–orbit coupling, which in r²SCAN+rVV10 narrows the host's gap by 0.26 eV (11%). It is strong in the 5d shell of Au, so any level or spin that involves that shell is less sure.", "The host was relaxed with its symmetry kept. On a coarser k-mesh that both codes took, VASP's gap with the supercell's PAW files differs from our DFT code's in HSE06 by −0.081 eV (−3.0%), and in DD-RSH-CAM by −0.085 eV (−2.5%). The conduction-band bottom is set by our DFT code's gap, so depths below it from VASP's cells would change by as much against VASP's own.", "DD-RSH-CAM's share of exact exchange comes from the electronic permittivity in r²SCAN, and wasn't made self-consistent. Fitted to the screening in the random-phase approximation on r²SCAN's bands, its inverse range is 1.11 Å⁻¹.", "The search can still miss a lower structure. In 91 settled defects of a random sample, twelve further random starting structures at each charge that they held lowered the least energy at some Fermi level by over 0.1 eV in 11, in r²SCAN's first supercell. The median of those falls was 0.4 eV (17% of the gap), and the largest 1.9 eV. Counting unstable charges too, 27 of 424 states fell by over 0.1 eV. This record's values include no such further random structures.", "At a charge of +2, the stage with random starts replaced the search's earlier state, for a gain of under 0.5 eV. That earlier state didn't go on to any larger supercell or hybrid, where it could be the lower. ", "To scale any error here, 0.1 eV is 3.6% of this crystal's gap in HSE06. The tests and other runs of ours that the methods' notes cite mostly used earlier builds of the programs."], "on r²SCAN+rVV10": ["Aligned by the mean electrostatic potential, HSE06's valence-band top lies 0.29 eV below r²SCAN+rVV10's, and its conduction-band bottom 0.06 eV above r²SCAN+rVV10's, whose gap is 2.40 eV with the supercell's settings. Unless it is said below, a deep level stays put while those edges move, so its depth changes by that edge's shift.", "With r²SCAN+rVV10, VASP also relaxed the states that are stable or nearly so in a larger supercell, of 96 atoms whose images lie 15.8 Å apart, and corrected them likewise. That changed their energies by 0.00 eV at 0, 0.00 eV at 0 with the hole trapped and 0.00 eV at −1. The results include those changes, while the structures and the relaxation that follows a capture are the first cell's. Any other charge takes the change of the nearest one that was repeated without a trapped carrier. Counting from the valence-band top, the first cell alone gave (0/−1) at 1.12 eV.", "At the level (0/−1) the hole is localised on and around one Au (one with 4 Te neighbours). Its energy is taken from the orbital that it empties, in the distorted cell with that orbital filled, since r²SCAN would spread it out, and moves with the valence-band top from r²SCAN to HSE06. It isn't known whether the defect can turn positive, since no starting structure put a second hole into the first one's distortion.", "At a charge of −1, it has 4 Te at 2.74 to 2.78 Å, where Cd had 4 Te at 2.83 Å. At a charge of 0 the defect has the localised hole. 41% of its orbital is on one Au, with 46% in all on four Te nearby. The Au's 4 bonds to Te, of 2.74 to 2.78 Å, shorten by 0.01 Å.", "At a charge of +3 it or the atoms near it can rearrange, but the best such structure that was found misses being stable by 0.61 eV where it comes nearest: it has 3 Te at 2.58 to 2.65 Å, where Cd had 4 Te at 2.83 Å (of which 1 Te is now 3.78 Å away), and lies 0.9 Å off the site, and one Te atom has moved 2.7 Å off its site, and two Te have formed a bond of 2.78 Å.", "The following capture's numbers are only for information, and aren't settled, since the carrier is loosely trapped, and in an earlier test in GaN such a one's emission came out 0.8 eV too low, or 23% of its gap. At a charge of 0 the defect can capture an electron from the conduction-band bottom, which frees 1.64 eV. The atoms then move, by 4.6 amu^½ Å in mass-weighted distance, and give 0.25 eV to phonons, so the emission peaks at 1.39 eV. Of that relaxation, 0.09 eV is the correction for the cell's size, mostly for the ions' polarisation beyond it. The motion and its forces are only those within the cell. By the forces that set off that motion, the phonons' mean energy is 23 meV, and so the Huang–Rhys factor is 11. That makes the band 0.18 eV wide at half its height in the cold, and 0.28 eV at 300 K. The two states' parabolas cross 1.9 eV up, which is the classical barrier to capture without light. Any error in HSE06's gap passes into these energies.", "Where Au has a partly filled d or f shell, its levels are less sure, since r²SCAN misplaces such a shell.", "These further numbers aren't settled. A state at a charge of +1 isn't counted, since this method can't put a further, loosely held hole on the same footing as the trapped first one. If it is counted, then by r²SCAN+rVV10's own states, at +3, +2, +1, 0 and −1, without the trapped one, (+1/0) lies 0.28 eV above the valence-band top.", "The size correction reaches 1.7 eV in the first supercell, so the energy at a charge of +3 is less sure. In GaN, two holes that spread as far over their neighbours as this one still came out about 0.2 eV too deep, or 6% of its gap, in the larger supercell. HSE06 often makes so wide a gap too narrow, by a few tenths of an eV or, in the widest, by over 2 eV, so levels may lie further from one edge or both than is given, and one just inside the true gap may be missed. The edges' error also passes into the formation energies of charged states, and of those with a shallow or localised carrier.", "The formation energies count from the elements at 0 K, and not from a real growth, since a compound that limits that is held out so that predictions can be checked on it. So they don't tell how readily the defect forms, and may be below zero."], "on HSE06": ["Our DFT code then relaxed the perfect cell and six of the defect's structures in HSE06, on the same lattice but without dispersion forces. The perfect cell's atoms hardly moved. The valence-band top and the gap of 2.75 eV are HSE06's by our DFT code for the crystal's own cell, whose atoms were relaxed likewise, but on a k-mesh and with its symmetry kept. That hardly changed the gap.", "At each structure's end our DFT code searched for a lower electronic state, with the net spin free. The atoms were held in that search, so it can miss a state that is lower only once they have moved. For the states that count it found none more than 0.03 eV lower.", "With r²SCAN+rVV10, VASP also relaxed the states that are stable or nearly so in a larger supercell, of 96 atoms whose images lie 15.8 Å apart, and corrected them likewise. That changed their energies by 0.00 eV at 0 and 0.00 eV at −1. HSE06 wasn't run in that cell, and its energies at those charges are given the same changes. Any other charge takes the change of the nearest one that was repeated without a trapped carrier. Where its own hole is spread and not trapped, that state takes the change of the one without it.", "As the Fermi level rises through the gap, the defect's charge goes from 0 to −1. (0/−1) lies 0.78 eV above the valence-band top and 1.97 eV below the conduction-band bottom. No positive state was found to be stable in the gap (but no starting structure put a second hole into the first one's distortion).", "Counting from the valence-band top, the study from r²SCAN+rVV10's energies, in the same gap, has (0/−1) at 1.12 eV. That study's energy at a charge of 0 isn't plain r²SCAN's, whose self-interaction tends to spread a carrier. The trapped hole's energy is taken from its orbital, as calculated in the same structure without that carrier.", "At a charge of 0, with one unpaired electron and 80% of the atoms' spin on one Au and four Te, it has 4 Te at 2.74 Å, where Cd had 4 Te at 2.83 Å. At a charge of −1, it has 4 Te at 2.76 to 2.79 Å, where Cd had 4 Te at 2.83 Å.", "At a charge of +3 it can rearrange, but the best such structure that was found misses being stable by 0.25 eV where it comes nearest: it has 3 Te at 2.59 to 2.65 Å, where Cd had 4 Te at 2.83 Å (of which 1 Te is now 3.78 Å away), and lies 0.9 Å off the site, and one Te atom has moved 2.7 Å off its site, and two Te have formed a bond of 2.75 Å.", "The defect's own relaxation in HSE06 gained 0.02 eV at +3, 0.00 eV at 0 and 0.00 eV at −1. With self-interaction taken out, the study in r²SCAN traps a hole 1.12 eV from the valence-band top, at a charge of 0. Methods can differ by half an eV or more on such a carrier, even on one structure.", "At a charge of 0 the defect can capture an electron from the conduction-band bottom, which frees 1.97 eV. The atoms then move, by 4.9 amu^½ Å in mass-weighted distance, and give 0.26 eV to phonons, so the emission peaks at 1.71 eV. Of that relaxation, 0.09 eV is the correction for the cell's size, mostly for the ions' polarisation beyond it. The motion and its forces are only those within the cell. By the forces that set off that motion, the phonons' mean energy is 23 meV, and so the Huang–Rhys factor is 12. That makes the band 0.18 eV wide at half its height in the cold, and 0.28 eV at 300 K. The two states' parabolas cross 2.8 eV up, which is the classical barrier to capture without light. Any error in HSE06's gap passes into these energies. Stiff modes rule the phonons' mean energy, so the Huang–Rhys factor is a lower bound. This isn't the light of a transition within Au's own d or f shells, which wasn't calculated. This hybrid's light, as it's calculated here, wasn't checked against measurement.", "Where Au has a partly filled d or f shell, its levels are less sure, since its starting structures and spins come from semilocal functionals, and a hybrid too can misplace such a shell.", "These further numbers aren't settled. States at a charge of +2 and +1 aren't counted, since a carrier is held only weakly or loosely, and a distortion that wasn't calculated might trap it. If they are counted, then by HSE06's own states, at +3, +2, +1, 0 and −1, (+1/0) lies 0.13 eV above the valence-band top, and the uncounted state at a charge of +2 misses being stable by 0.53 eV.", "HSE06 often makes so wide a gap too narrow, by a few tenths of an eV or, in the widest, by over 2 eV, so levels may lie further from one edge or both than is given, and one just inside the true gap may be missed."], "on DD-RSH-CAM": ["Our DFT code then relaxed the perfect cell and six of the defect's structures in DD-RSH-CAM, on the same lattice but without dispersion forces. The perfect cell's atoms moved by up to 0.01 Å, which gained 0.00 eV, and the defect's structures were given the same moves beforehand. The valence-band top and the gap of 3.36 eV are DD-RSH-CAM's by our DFT code for the crystal's own cell, whose atoms were relaxed likewise, but on a k-mesh and with its symmetry kept. That narrowed the gap by 0.01 eV. DD-RSH-CAM's share of exact exchange falls from 100% at short range to 18% at long range, which is the inverse of the crystal's electronic permittivity, and is half way between at 0.4 Å.", "At each structure's end our DFT code searched for a lower electronic state, with the net spin free. The atoms were held in that search, so it can miss a state that is lower only once they have moved. For the states that count it found none more than 0.03 eV lower.", "With r²SCAN+rVV10, VASP also relaxed the states that are stable or nearly so in a larger supercell, of 96 atoms whose images lie 15.8 Å apart, and corrected them likewise. That changed their energies by 0.00 eV at 0 and 0.00 eV at −1. DD-RSH-CAM wasn't run in that cell, and its energies at those charges are given the same changes. Any other charge takes the change of the nearest one that was repeated without a trapped carrier. Where its own hole is spread and not trapped, that state takes the change of the one without it.", "As the Fermi level rises through the gap, the defect's charge seems to go from +3 to 0, then −1. (+3/0) isn't settled: at a charge of +2, no state was found that holds its electron, but with a calculated band mass of 0.2 free-electron masses that would be bound too tightly for a hydrogen-like model. The charge of 0 may not be stable at all, since the state at a charge of +1 may lie lower. (0/−1) isn't settled, and came out 0.97 eV above the valence-band top and 2.38 eV below the conduction-band bottom.", "Counting from the valence-band top, the study from r²SCAN+rVV10's energies, in HSE06's gap of 2.8 eV, has (0/−1) at 1.12 eV. That puts (0/−1) 1.64 eV below HSE06's conduction-band bottom. That study's energy at a charge of 0 isn't plain r²SCAN's, whose self-interaction tends to spread a carrier. The trapped hole's energy is taken from its orbital, as calculated in the same structure without that carrier.", "At a charge of 0, with one unpaired electron and 81% of the atoms' spin on one Au and four Te, it has 4 Te at 2.75 Å, where Cd had 4 Te at 2.84 Å. At a charge of +3, it has 3 Te at 2.59 to 2.66 Å, where Cd had 4 Te at 2.84 Å (of which 1 Te is now 3.79 Å away), and lies 1.0 Å off the site, and one Te atom has moved 2.7 Å off its site, and two Te have formed a bond of 2.77 Å. At a charge of −1, it has 4 Te at 2.78 to 2.80 Å, where Cd had 4 Te at 2.84 Å.", "The defect's own relaxation in DD-RSH-CAM gained 0.04 eV at +3, 0.00 eV at 0 and 0.01 eV at −1. With self-interaction taken out, the study in r²SCAN traps a hole 1.12 eV from the valence-band top, at a charge of 0. Methods can differ by half an eV or more on such a carrier, even on one structure.", "The following capture's numbers are only for information, and aren't settled, since its level isn't. At a charge of 0 the defect can capture an electron from the conduction-band bottom, which frees 2.38 eV. The atoms then move, by 4.9 amu^½ Å in mass-weighted distance, and give 0.27 eV to phonons, so the emission peaks at 2.11 eV. Of that relaxation, 0.09 eV is the correction for the cell's size, mostly for the ions' polarisation beyond it. The motion and its forces are only those within the cell. By the forces that set off that motion, the phonons' mean energy is 23 meV, and so the Huang–Rhys factor is 12. That makes the band 0.19 eV wide at half its height in the cold, and 0.29 eV at 300 K. The two states' parabolas cross 4.1 eV up, which is the classical barrier to capture without light. Any error in DD-RSH-CAM's gap passes into these energies.", "Where Au has a partly filled d or f shell, its levels are less sure, since its starting structures and spins come from semilocal functionals, and a hybrid too can misplace such a shell.", "These further numbers aren't settled. States at a charge of +2 and +1 aren't counted, since a carrier is held only weakly or loosely, and a distortion that wasn't calculated might trap it. If they are counted, then by DD-RSH-CAM's own states, at +3, +2, +1, 0 and −1, (+2/+1) lies 0.33 eV inside the valence band, (+3/+1) lies 0.11 eV above the valence-band top, (+1/0) lies 0.36 eV above the valence-band top, the metastable (+3/+2) lies 0.55 eV above the valence-band top and the uncounted state at a charge of +2 misses being stable by 0.44 eV.", "No starting structure put a second hole into the first one's distortion, so a state with two may lie lower than any here, which would deepen its level or add one.", "No charge more positive than +3 was calculated, though it may reach one, so a level may be missing, and the formation energy too high."]}, "run_times": ["HSE06 single point, with a search for lower states, in our DFT code, 2 runs (48 atoms): 108 to 219 s each on 8 vCPUs (AMD EPYC).", "HSE06 relaxation, with a search for lower states, in our DFT code, 7 runs (48 atoms): 130 to 951 s each on 8 vCPUs (AMD EPYC).", "HSE06 band edges of the host in our DFT code, 2 runs (8 atoms): 9 to 11 s each on 16 vCPUs (AMD EPYC).", "HSE06 relaxation of the host's own cell in our DFT code (8 atoms): 12 s on 8 vCPUs (Intel Xeon).", "DD-RSH-CAM single point, with a search for lower states, in our DFT code, 2 runs (48 atoms): 192 to 329 s each on 8 vCPUs (AMD EPYC, Intel Xeon).", "DD-RSH-CAM relaxation, with a search for lower states, in our DFT code, 7 runs (48 atoms): 253 to 1,437 s each on 8 vCPUs (AMD EPYC).", "DD-RSH-CAM band edges of the host in our DFT code, 2 runs (8 atoms): 10 to 13 s each on 16 vCPUs (AMD EPYC).", "DD-RSH-CAM relaxation of the host's own cell in our DFT code (8 atoms): 51 s on 8 vCPUs (Intel Xeon).", "HSE06 single point of a reference in our DFT code, 2 runs (1 to 2 atoms): 9 to 24 s each on 8 vCPUs (AMD EPYC).", "r²SCAN+rVV10 single point, with a search for lower states, in our DFT code, 3 runs (48 atoms): 72 to 114 s each on 8 vCPUs (Intel Xeon).", "r²SCAN+rVV10 single point of a reference in our DFT code, 2 runs (1 to 2 atoms): 4 to 5 s each on 8 vCPUs (AMD EPYC)."]}